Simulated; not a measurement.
{"formula": "Ba2CuUO6", "space_group": "I4/mmm", "property": "refractive index and optical absorption", "method": {"name": "r²SCAN by independent particles, moved to HSE06's gap, without excitons, local fields, phonons or spin–orbit coupling", "program": "dft", "known_error": "We have no test on magnets, and in our tests on 54 other crystals with direct gaps over 1.2 eV, it missed the refractive index measured below the gap by 3% on average."}, "notes": ["Spin–orbit coupling, which is left out, narrows the band gap by an estimated 0.12 eV, and may move the onsets by as much.", "The onsets share the error of HSE06's gap. In our tests on nine magnetic oxides of copper, HSE06's gap was always wider than the measured one, by 1.4 eV on average.", "The remaining notes are on the crystal's structure and ground state.", "With spin–orbit coupling a gap in r²SCAN is usually too narrow, so it needn't be nearer the real one than the gap without.", "r²SCAN can choose the wrong magnetic order, or give one to a crystal that really has none."], "caution": "Some of these results are doubtful; see the notes after them.", "structure": {"cell": {"a": 5.769, "c": 8.93}, "sites": [["Ba", "4d", 0, 0.5, 0.25], ["Cu", "2a", 0, 0, 0], ["U", "2b", 0, 0, 0.5], ["O", "4e", 0, 0, 0.2733], ["O", "8h", 0.2421, 0.2421, 0]], "relaxed_in": "r²SCAN", "starting_structure": "a calculated one from the Materials Project"}, "values": {"refractive_index_at_long_wavelengths": 2.13, "electronic_permittivity": 4.53, "refractive_index_at_589_nm": 2.2, "refractive_index_at_589_nm_by_polarisation": {"across c": 2.24, "along c": 2.12}, "birefringence_at_long_wavelengths": 0.089, "birefringence_at_589_nm": 0.12, "abbe_number": 21, "onset_of_direct_absorption_at_1_per_μm_eV": 3.25, "onset_above_band_gap_eV": 0.1, "onset_of_direct_absorption_at_10_per_μm_eV": 4.15, "direct_absorption_at_589_nm_per_μm": 0, "efficiency_of_an_ideal_solar_cell_0.5_μm_thick_by_direct_absorption_percent": 1.9}, "ground_state": {"method": "r²SCAN", "program": "dft", "energy_above_hull_meV_per_atom": 21, "magnetic_order": "antiferromagnetic"}, "notes_on_the_results": {"notes": ["Every transition is moved up by 1.83 eV, which makes the least direct gap 3.16 eV, as in HSE06. That is also its band gap, to within 0.02 eV.", "The transition across r²SCAN's least direct gap is forbidden or nearly so: its Kane energy 2|p|²/m is under 0.01 eV. No transition at that point up to 3.0 eV higher has a mean Kane energy of 1 eV.", "The polarisations' onsets lie close together: their spread, from where one reaches 1 per μm to where all do, is 0.08 eV.", "Up to 10 eV, the mean ε₂, smoothed by 0.1 eV, has peaks of 0.32 at 3.4 eV, 2.7 at 4.3 eV, 4.8 at 5.4 eV and 3.1 at 7.9 eV.", "Sunlight (AM1.5G) offers 1.2 mA/cm² above the band gap of 3.15 eV, of which a film 500 nm thick on a mirror, with no reflection at its front, absorbs 0.7. With only the radiative loss of a perfect absorber with that gap, a film's efficiency would be 1.9%. That is as uncertain as the absorption near the edge.", "The shift exceeds the gap that it corrects, so the strength of the absorption near the edge is uncertain. Where that absorption is strong, the index is uncertain too, even at long wavelengths. In a magnet one shift for all transitions is crude, and those within an ion's own shell, which colour many such crystals, are missing. If p, d or f levels of uranium form a band edge, spin–orbit coupling mixes them, which can brighten a weak or forbidden transition, though not one that parity forbids. r²SCAN misplaces the f levels of uranium, so the transitions from or to them are unreliable.", "The order of its spins splits polarisations that the given structure makes alike, so the spread of the onsets is unsure, and the birefringence may owe something to that order.", "The remaining notes are on the crystal's structure and ground state.", "Without a U, the gap in r²SCAN of a compound with moments on an open d shell can be several times too narrow."]}, "run_times": {"this_property": ["HSE06 single point with band energies (20 atoms, 32 k-points, bands at 3 k-points, spin-polarised): 4.5 min on 16 vCPUs (AMD EPYC).", "r²SCAN single point with independent-particle optics, 2 runs (20 atoms, 216 k-points, spin-polarised): 51 s (1 k-point for the optics, 71 empty bands) and 16 min (107 empty bands, k·p interpolation between the k-points) on 16 vCPUs (AMD EPYC).", "Together these used 5.7 vCPU-hours."]}}